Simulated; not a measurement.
{"formula": "Tl2Hg2ZrCl6", "space_group": "C2/m", "property": "orbital make-up of the electronic states", "method": {"name": "r²SCAN+rVV10, with Löwdin's projections of the states", "program": "our DFT code", "known_error": "In our tests on 61 crystals, our DFT code and VASP agreed within 0.05 eV on a centre and 1 point on a share nine times in ten, but another choice of orbitals often changes a share by 10 to 60% of itself, and typically moves a centre by 0.1 eV, or by 0.3 for an early metal's d and 0.7 for a metal's p."}, "notes": ["Our DFT code projects the states on free atoms' orbitals, made orthogonal by Löwdin's method, and our own script averages over energy, so counts and shares are approximate.", "A shell's centre is the mean energy of the middle 80% of its filled states, over all its element's atoms, and its marks are the means around their 10% and 90% points. Its count includes its share of the bonds, so a formally empty shell has one too.", "Energies are from the valence-band top, and states are counted down to −17 eV. A shell may have gaps between its marks, so its centre is a mean and needn't be a level. Weight in a distant band can pull a mark far out, and the centre too.", "The shares of the highest filled and the lowest empty state are means over any states that are degenerate with them. Those within 0.3 eV can differ, since a flatter band nearby can outweigh that state.", "These states are calculated without spin–orbit coupling, which would split Hg 5d and Tl 6p.", "The remaining notes are on the crystal's structure and ground state.", "The gap of a halide in r²SCAN+rVV10 is typically 25 to 35% too narrow, by our tests.", "With spin–orbit coupling a gap in r²SCAN+rVV10 is usually too narrow, so it needn't be nearer the real one than the gap without."], "caution": "Some of these results are doubtful; see the notes after them.", "values": {"filled_shells": {"Tl 6s": {"electrons_per_atom": 1.9, "centre_eV": -4.27, "lower_mark_eV": -5.9, "upper_mark_eV": -1.5}, "Tl 6p": {"electrons_per_atom": 0.9, "centre_eV": null, "lower_mark_eV": null, "upper_mark_eV": -1.0}, "Hg 5d": {"electrons_per_atom": 10.0, "centre_eV": -4.84, "lower_mark_eV": -5.0, "upper_mark_eV": -4.5}, "Zr 4d": {"electrons_per_atom": 2.4, "centre_eV": null, "lower_mark_eV": null, "upper_mark_eV": -2.4}, "Cl 3p": {"electrons_per_atom": 5.4, "centre_eV": -2.96, "lower_mark_eV": -4.5, "upper_mark_eV": -1.7}}, "shares_within_0.3_eV_of_the_valence_band_top_percent": {"Cl 3p": 11, "Tl 6s": 7, "Tl 6p": 3, "Zr 4d": 2, "the rest": 76}, "shares_within_0.3_eV_of_the_conduction_band_bottom_percent": {"Tl 6p": 72, "Zr 4d": 13, "Cl 3p": 4, "Tl 6s": 1, "the rest": 10}, "shares_of_the_highest_filled_state_percent": {"Cl 3p": 14, "Tl 6s": 8, "the rest": 78}, "shares_of_the_lowest_empty_state_percent": {"Tl 6p": 87, "Cl 3p": 4, "the rest": 9}}, "structure": {"cell": {"a": 6.717, "b": 15.194, "c": 6.903, "beta": 112.4}, "sites": [["Tl", "4g", 0, 0.3232, 0], ["Hg", "4h", 0, 0.3104, 0.5], ["Zr", "2a", 0, 0, 0], ["Cl", "4i", 0.3961, 0, 0.1969], ["Cl", "8j", 0.0358, 0.116, 0.7652]], "relaxed_in": "r²SCAN+rVV10", "starting_structure": "a calculated one from the Alexandria database"}, "ground_state": {"method": "r²SCAN+rVV10", "program": "our DFT code", "energy_above_hull_meV_per_atom": 101, "magnetic_order": "none"}, "notes_on_the_results": {"notes": ["Part of Tl 6p lies far down, among the s bands, which pull its lower mark down to −15.1 eV, and can pull its centre too, which comes out at −4.47 eV, so neither is given as a value.", "Part of Zr 4d lies far down, among the s bands, which pull its lower mark down to −13.4 eV, and can pull its centre too, which comes out at −4.62 eV, so neither is given as a value.", "The rest of the states lies in shells that aren't named, such as most elements' outer s, or in no orbital, as between the atoms. At the valence-band top it is so large that the named shells are a poor description. Most metals' empty p shells aren't projected on, so their neighbours' counts and shares take in part of that weight.", "The remaining notes are on the crystal's structure and ground state.", "The crystal's relaxation moved far from the starting structure.", "The crystal's strongest bonds, judged by their lengths, formed layers before its relaxation, and now form a three-dimensional network."]}, "run_times": {"this_property": ["Our DFT code, r²SCAN+rVV10 single point with density of states (11 atoms, 100 k-points, 900-point k-mesh for the density of states): 55 s on 16 vCPUs (Intel Xeon)."]}}